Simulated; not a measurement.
{"material": "A free film of body-centred tetragonal (P4₂/mnm) AlN with (100) faces, 6 layers of cations thick, in a 2×1 cell, at its crystal's own lattice, with 2 × (HF taken up) on each face of the cell", "series": ["A free film of body-centred tetragonal (P4₂/mnm) AlN with (100) faces, 6 layers of cations thick, in a 2×1 cell, at its crystal's own lattice, with both faces ended alike. What changes is the ending.", "A free film of a compound in the phase body-centred tetragonal (P4₂/mnm) with (100) faces, 6 layers of cations thick, in a 2×1 cell, at its crystal's own lattice, with 2 × (HF taken up) on each face of the cell. What changes is the compound."], "method": "Plane-wave PAW DFT in VASP 6.6.1, with static nuclei and a 600 eV cutoff, on a neutral periodic film of Al24N24F4H4 with 14 Å of vacuum and a dipole correction. It was cut from the crystal's r²SCAN+rVV10 structure (indexed on a cell of 5.274, 5.274 and 3.097 Å at 90.0°, 90.0° and 90.0°), with a face of 6.194 × 5.274 Å at 90.0°. Energies are on a 2×2 k-mesh that is shifted off Γ. Levels are on a 2×4 one with Γ, which can miss a band's edge, and so are HSE06's energies, as differences from r²SCAN+rVV10's. One-shot HSE06 is HSE06's energy and levels on r²SCAN+rVV10's orbitals, without self-consistency. There is no vibrational energy, substrate or electrode. The learned potential PET-MAD, with an electrostatic term of ours, relaxed 699 arrangements of a face on 2 cuts of the crystal, with the inside held, and then 26 whole films. With its steps, r²SCAN+rVV10 relaxed 1 structure. No larger cell was searched, and no other phase unless the film fell into it. Its cations were cut only as they can be in the face's smallest cell. Every atom was free, with no symmetry. The other functionals' values are single points on that structure and on its crystal's. By our own marks, a film keeps its phase if at most a twentieth of its middle layers' bonds break, as few are new, and as vectors they lie within 0.35 Å of the crystal's on average. A bond that moves by over 1.2 Å counts as broken.", "known_errors": ["We have no measured energy for this sort of ending.", "The crystals' ionisation energies in HSE06, one-shot or self-consistent, against 9 from photoemission on oxides and GaN: 7% off on average (our mark is 10%), and 3 are too large in size; the changes between them are 71% off (mark 50%), and 24 of 27 go the right way. This missed our marks.", "A search with twice the effort, from another seed, found a lower form, by over 0.02 J/m², in 3 of 34 films with an ending or moved ions that keep their phase. The largest gain was 0.09 J/m², or 8% of their mean surface energy.", "The records give the forms so found, but a film with no such start may have missed as much.", "With hydrogen on the faces, the levels depend on which of several nearly tied arrangements is lowest. In 33 of our first 94 watered films with several forms, those within 0.1 eV of each other differed by over 0.5 eV in the vacuum's step, and by up to 1.9 eV, or 30% of an ionisation energy.", "In PBEsol, Quantum ESPRESSO's energies for each area differ from VASP's by 1.1% on average, in 82 of our bare films.", "On average over the 39 of our bare AlN films that had both, one-shot HSE06 differs from self-consistent HSE06 by 0.2% in the energy for each area, +0.12 eV (+1.9%) in the ionisation energy and +0.01 eV (+0.3%) in the gap."], "thickness_at_the_crystal's_density_nm": 1.58, "r²SCAN+rVV10_phase": "Of the 48 bonds that its middle has as cut, it has broken 0, and it has made 0 new. As vectors they lie 0.02 Å from the crystal's. The coordination there is 4.0. So it keeps its phase.", "energies": {"about": "The film's energy over that of its crystal and the gases, for the area of its two faces, so it's their mean. The cell takes up 4 HF, as free molecules at 0 K.", "surface_energy_J_per_m2": {"r²SCAN+rVV10": -1.109, "r²SCAN": -1.221, "PBEsol": -1.078, "LDA": -1.193, "one-shot HSE06": -1.123}, "the_compound's_usual_phase": "wurtzite (P6₃mc)", "the_film's_energy_over_that_phase's_crystal_and_the_gases_meV_per_cation": {"r²SCAN+rVV10": -116.9, "r²SCAN": -143.8, "PBEsol": -106.4, "LDA": -121.5, "one-shot HSE06": -124.1}, "its_own_crystal's_part_of_that_meV_per_cation": {"r²SCAN+rVV10": 71.5, "r²SCAN": 63.7, "PBEsol": 76.8, "LDA": 81.2, "one-shot HSE06": 66.6}, "coverage": "6.12 × (HF taken up) per nm²", "energy_of_the_change_from_the_bare_film_eV": {"for": "each (HF taken up)", "r²SCAN+rVV10": -3.105, "r²SCAN": -3.039, "PBEsol": -2.827, "LDA": -3.031, "one-shot HSE06": -2.846, "methods_agree_on_the_sign": "yes"}}, "r²SCAN+rVV10_stress": {"about": "The film's stress beyond its crystal's, as the mean of its two faces. It's positive where a face would shrink, and x is along the cell's first axis.", "surface_stress_N_per_m": {"xx": 0.3, "yy": 2.2, "xy": 0.0}}, "levels_eV": {"the_top's_vacuum_over_the_bottom's": {"r²SCAN+rVV10": 0.0, "r²SCAN": 0.0, "PBEsol": 0.0, "LDA": 0.0}, "about_the_edges": "Against the vacuum beside each face. The film's own edges are its last filled and first empty levels, wherever in the film they lie. The crystal's edges are those of the bulk, placed by the mean potential at the middle layers' cations, so they leave out surface states and confinement.", "the_film's_own_edges": {"r²SCAN+rVV10": {"top": {"ionisation_energy": 8.68, "electron_affinity": 3.91}, "bottom": {"ionisation_energy": 8.68, "electron_affinity": 3.92}, "gap": 4.76}, "one-shot HSE06": {"top": {"ionisation_energy": 9.25, "electron_affinity": 3.77}, "bottom": {"ionisation_energy": 9.25, "electron_affinity": 3.77}, "gap": 5.48}}, "the_crystal's_edges": {"r²SCAN+rVV10": {"top": {"ionisation_energy": 8.54, "electron_affinity": 4.03}, "bottom": {"ionisation_energy": 8.54, "electron_affinity": 4.03}, "gap": 4.5}, "one-shot HSE06": {"top": {"ionisation_energy": 9.1, "electron_affinity": 3.9}, "bottom": {"ionisation_energy": 9.1, "electron_affinity": 3.9}, "gap": 5.2}}, "change_in_the_crystal's_ionisation_energy_from_the_bare_film_as_the_faces'_mean": {"r²SCAN+rVV10": 2.32, "one-shot HSE06": 2.31, "methods_agree_on_the_sign": "yes"}}, "r²SCAN+rVV10_structure": {"about": "Coordinations are Hoppe's effective ones, with their weighted bond lengths. An anion's charge is Bader's, with its hydrogens'. A face's anions are those down to 1.2 Å under its outer layer of cations.", "space_group_within_0.05_A": "P2/m", "its_cut_leaves_two_like_faces": true, "the_crystal": {"coordination": 4.0, "bond_A": 1.882, "bader_charge_e": 2.42, "anions": ["8 N on 4 cations at 1.88 Å, -2.42 e"]}, "layers_of_cations_from_the_top": {"coordination": [3.9, 4.0, 4.0, 4.0, 4.0, 3.9], "bond_A": [1.851, 1.886, 1.884, 1.884, 1.886, 1.851], "bader_charge_e": [2.43, 2.42, 2.42, 2.42, 2.42, 2.43]}, "spacings_between_them_A": [2.682, 2.651, 2.645, 2.651, 2.682], "their_changes_from_the_crystal's_percent": [1.7, 0.5, 0.3, 0.5, 1.7], "each_face's_anions_and_any_foreign_ones_inside": {"top": ["2 F on 1 cation at 1.66 Å, -0.86 e", "2 N on 4 cations at 1.88 Å, -2.40 e", "2 NH on 3 cations at 1.90 Å, -1.60 e"], "bottom": ["2 F on 1 cation at 1.66 Å, -0.86 e", "2 N on 4 cations at 1.88 Å, -2.40 e", "2 NH on 3 cations at 1.90 Å, -1.60 e"]}, "cell_A": [[6.194, 0.0, 0.0], [0.0, 5.274, 0.0], [0.0, 0.0, 31.3]], "fractional_positions": {"F": "0.7499 0.7311 0.7765; 0.2499 0.7311 0.7765; 0.2498 0.2685 0.2235; 0.7498 0.2683 0.2235", "H": "0.2498 0.2351 0.7552; 0.7498 0.2351 0.7552; 0.7498 0.7644 0.2448; 0.2498 0.7644 0.2448", "Al": "0.2499 0.8192 0.7255; 0.7499 0.8192 0.7255; 0.9999 0.3325 0.6998; 0.4999 0.3325 0.6998; 0.9999 0.6768 0.6391; 0.4999 0.6768 0.6391; 0.7499 0.1741 0.6148; 0.2499 0.1741 0.6148; 0.2498 0.8243 0.5544; 0.7498 0.8243 0.5544; 0.9998 0.3246 0.5301; 0.4998 0.3246 0.5301; 0.9998 0.6749 0.4699; 0.4998 0.6749 0.4699; 0.2498 0.1752 0.4456; 0.7498 0.1752 0.4456; 0.2498 0.8254 0.3852; 0.7498 0.8254 0.3852; 0.9998 0.3227 0.3609; 0.4998 0.3227 0.3609; 0.9998 0.6670 0.3002; 0.4998 0.6670 0.3002; 0.7499 0.1804 0.2745; 0.2499 0.1804 0.2745", "N": "0.2499 0.1852 0.7234; 0.7499 0.1852 0.7234; 0.9999 0.6921 0.6993; 0.4999 0.6921 0.6993; 0.9999 0.3104 0.6390; 0.4999 0.3104 0.6390; 0.2499 0.8117 0.6151; 0.7499 0.8117 0.6151; 0.7498 0.1875 0.5538; 0.2498 0.1875 0.5538; 0.9998 0.6871 0.5308; 0.4998 0.6871 0.5308; 0.9998 0.3124 0.4692; 0.4998 0.3124 0.4692; 0.2498 0.8121 0.4462; 0.7498 0.8121 0.4462; 0.7498 0.1878 0.3849; 0.2498 0.1878 0.3849; 0.4998 0.6891 0.3610; 0.9998 0.6891 0.3610; 0.4999 0.3074 0.3007; 0.9999 0.3074 0.3007; 0.7498 0.8143 0.2766; 0.2498 0.8143 0.2766"}}, "run_times": ["a crystal's r²SCAN+rVV10 relaxation in VASP, with steps from PET-MAD (8 atoms): 309 s on 16 vCPUs (AMD EPYC).", "a search of the faces with the learned potential PET-MAD, 7 runs (24 to 56 atoms): 90 to 324 s each on 16 vCPUs (AMD EPYC, Intel Xeon).", "a film's r²SCAN+rVV10 relaxation in VASP, with steps from PET-MAD, 2 runs (24 to 56 atoms): 373 to 730 s each on 16 vCPUs (AMD EPYC, Intel Xeon).", "relaxations with the learned potential PET-MAD, 3 runs (24 to 56 atoms): 21 to 45 s each on 8 vCPUs (AMD EPYC, Intel Xeon).", "a film's single points in VASP, in r²SCAN+rVV10, r²SCAN, PBEsol and the LDA, with Bader's charges by critic2, 2 runs (24 to 56 atoms): 216 to 855 s each on 16 vCPUs (AMD EPYC).", "a film's one-shot HSE06 single point in VASP, after one in r²SCAN+rVV10, 2 runs (24 to 56 atoms): 147 to 699 s each on 16 vCPUs (AMD EPYC, Intel Xeon).", "a crystal's single points in VASP, in r²SCAN+rVV10, r²SCAN, PBEsol and the LDA, with Bader's charges by critic2, 3 runs (4 to 16 atoms): 163 to 229 s each on 8 vCPUs (AMD EPYC).", "a crystal's one-shot HSE06 single point in VASP, after one in r²SCAN+rVV10, 2 runs (8 to 16 atoms): 72 to 77 s each on 16 vCPUs (Intel Xeon).", "a crystal's single points in VASP, in r²SCAN+rVV10, r²SCAN, PBEsol and the LDA, with Bader's charges by critic2 (8 atoms): 190 s on 16 vCPUs (AMD EPYC).", "a crystal's r²SCAN+rVV10 relaxation in VASP, with steps from PET-MAD (4 atoms): 162 s on 8 vCPUs (AMD EPYC).", "a crystal's one-shot HSE06 single point in VASP, after one in r²SCAN+rVV10, 2 runs (4 to 8 atoms): 73 to 108 s each on 8 vCPUs (AMD EPYC).", "a film's HSE06 single point in VASP, after one in r²SCAN+rVV10 (24 atoms): 847 s on 32 vCPUs (AMD EPYC).", "a crystal's HSE06 single point in VASP, after one in r²SCAN+rVV10 (8 atoms): 213 s on 32 vCPUs (AMD EPYC).", "a molecule's r²SCAN+rVV10 relaxation in VASP, and its single points in the other functionals (2 atoms): 496 s on 16 vCPUs (AMD EPYC)."]}